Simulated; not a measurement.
{"formula": "SrCo4B4", "space_group": "P4_2/n", "property": "electric field gradients and quadrupole couplings", "method": {"name": "r²SCAN", "program": "dft", "known_error": "In our tests on 74 crystals, none a known magnet or with a U, 83 quadrupole couplings lay typically 10% from the measured ones, but small ones can be far off, and in four salts with nearly degenerate d orbitals Fe's Mössbauer splittings were mostly 1.6 to 3 times too large."}, "notes": ["The gradients are for atoms at rest. Vzz is the tensor's principal value of largest size. A coupling is the size of eQVzz/h, for the isotope's tabulated quadrupole moment Q (Stone, IAEA, INDC(NDS)-0833, 2021).", "The gradients are those of the magnetic state, whose order, uneven filling of the orbitals or slight distortion can give a site a gradient or an asymmetry that the structure's symmetry forbids. Where it makes a site's atoms differ, the largest is given. An NQR line leaves out the hyperfine field of that order, which would split it.", "The remaining notes are on the crystal's structure and ground state.", "r²SCAN puts the magnetic metals Cr, Fe and Co too low in energy beside many of their compounds, so one that has been made can seem unstable, most of all where that element is among its competing phases.", "r²SCAN can give a metal moments that are too large, or that the real one lacks, and can choose the wrong order."], "caution": "Some of these results are doubtful; see the notes after them.", "structure": {"origin_choice": 2, "cell": {"a": 7.091, "c": 3.754}, "sites": [["Sr", "2a", 0.25, 0.25, 0.25], ["Co", "8g", 0.1156, 0.6366, 0.1442], ["B", "8g", 0.0507, 0.9144, 0.1461]], "relaxed_in": "r²SCAN", "starting_structure": "a calculated one from the Alexandria database"}, "values": {"sites": {"Sr": {"Vzz_1e21_V_per_m2": 12.4, "asymmetry": 0.0, "isotope": "87Sr", "quadrupole_coupling_size_MHz": 91.6, "highest_NQR_line_MHz": 15.3}, "Co": {"Vzz_1e21_V_per_m2": 1.35, "asymmetry": 0.48, "isotope": "59Co", "quadrupole_coupling_size_MHz": 13.7, "highest_NQR_line_MHz": 2.86}, "B": {"Vzz_1e21_V_per_m2": 1.25, "asymmetry": 0.48, "Vzz_axis": "at right angles to c", "isotope": "11B", "quadrupole_coupling_size_MHz": 1.23, "highest_NQR_line_MHz": 0.638}}}, "ground_state": {"method": "r²SCAN", "program": "dft", "energy_above_hull_meV_per_atom": 38, "magnetic_order": "ferromagnetic"}, "notes_on_the_results": {"notes": ["By Löwdin's projections, B's p orbital along the axis of Vzz holds 0.79 electrons, and the two across it 0.93 each on average. These counts move charge from anions to cations, so they compare only between sites with like neighbours, and to about 0.03 electron. In our tests an imbalance of under 0.2 electron followed the gradient poorly.", "At Sr and Co, a coarser mesh of k-points may change the gradient by up to a quarter, or by 0.04 × 10²¹ V/m² where it is small."]}, "run_times": {"this_property": ["r²SCAN single point with electric field gradients, 2 runs (18 atoms, spin-polarised): 33 s (450 k-points) and 60 s (980 k-points) on 16 vCPUs (AMD EPYC).", "r²SCAN single point (18 atoms, 512 k-points, spin-polarised): 45 s on 16 vCPUs (AMD EPYC).", "Together these used 37 vCPU-minutes."]}}